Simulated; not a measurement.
{"formula": "Ba2PrSbO6", "space_group": "R-3", "property": "effective masses", "method": {"name": "r²SCAN without spin–orbit coupling or phonons, as the bare bands' conductivity masses, averaged over each edge's carriers at 300 K", "program": "Our DFT code and BoltzTraP2 26.3.1"}, "notes": ["A carrier's mass is the harmonic mean over directions.", "The distance to the next band is the least at one k-point, among the states within 0.1 eV of the edge.", "Real 4f levels, which are left out, can lie within the gap, and then take the place of a band edge.", "Coordinates of k are in the reciprocal axes of the conventional cell.", "The remaining notes are on the crystal's structure and ground state.", "Pr is calculated as trivalent, with its 4f electrons held in the core, so their moment and levels are left out. Its PAW file is pslibrary's, regenerated with an added f projector that was set by agreement with VASP.", "The gap in r²SCAN is usually too narrow, but the 4f levels that are left out, above all Pr's and Tb's, can really lie inside a wide gap, and make the real one narrower still.", "The ground state's values with spin–orbit coupling are our DFT code's without it, plus the changes that VASP finds in r²SCAN, since our DFT code can't add it with our PAW files that hold 4f electrons in the core."], "caution": "Some of these results are doubtful; see the notes after them.", "values": {"electron_mass_mₑ": 0.52, "electron_masses_by_direction_mₑ": {"in the ab plane": 0.51, "along c": 0.54}, "electron_density_of_states_mass_mₑ": 1.2, "effective_density_of_conduction_states_at_300_K_per_cm3": 3.1e+19, "conduction_bottom_at": "zone-boundary point k = (0, 0.5, 1)", "distance_to_the_next_conduction_band_eV": 0.6, "hole_mass_mₑ": 3.9, "hole_masses_by_direction_mₑ": {"in the ab plane": 3.9, "along c": 3.9}, "hole_density_of_states_mass_mₑ": 11, "effective_density_of_valence_states_at_300_K_per_cm3": 9.2e+20, "valence_top_at": "zone-boundary point k = (0, 0.5, 1)", "distance_to_the_next_valence_band_eV": 0.03}, "structure": {"cell": {"a": 6.116, "c": 14.831}, "sites": [["Ba", "6c", 0, 0, 0.2514], ["Pr", "3a", 0, 0, 0], ["Sb", "3b", 0, 0, 0.5], ["O", "18f", 0.0296, 0.4686, 0.2441]], "relaxed_in": "r²SCAN", "starting_structure": "a calculated one from the Materials Project"}, "ground_state": {"method": "r²SCAN", "program": "our DFT code", "energy_above_hull_meV_per_atom": 0, "magnetic_order_without_4f_moments": "none"}, "notes_on_the_results": {"notes": ["HSE06 puts the conduction bottom at Γ, so the electrons' masses may differ from these."], "on_the_method": {"known_error": "We have no test on bands as narrow as its holes', whose masses depend strongly on the functional, and whose real carriers often hop as small polarons."}}, "run_times": {"this_property": ["Our DFT code, r²SCAN single point with band energies, 2 runs (10 atoms, 4×4×4 k-mesh): 12 s (bands at 60 k-points) and 14 s (bands at 73 k-points) on 4 vCPUs (AMD EPYC).", "Our DFT code, r²SCAN single point with band energies, 4 runs (10 atoms, 4×4×4 k-mesh): from 9 s (bands at 278 k-points) to 11 s (bands at 320 k-points) on 16 vCPUs (AMD EPYC), summing to 39 s.", "BoltzTraP2, band interpolation and Boltzmann transport (10 atoms, 5 bands, 651 irreducible k-points): 33 s on 4 vCPUs (Intel Xeon).", "Together these used 14 vCPU-minutes."]}}